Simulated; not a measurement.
{"step": "ScI3* + Si* → ScI2* + SiI*", "face": "ScSi(010)", "about": "Part of a network of reactions for the thermal atomic layer deposition of ScSi on itself. The slab was cut from the crystal at rev-vdW-DF2's lattice (a = 3.975, b = 9.870, c = 3.658 Å), and is 7.6 Å thick, with its lowest 50% of atoms held and Sc and Si outermost. In rev-vdW-DF2 it had the lowest surface energy of 26 endings of 9 low-index faces that aren't polar, each in its smallest cell, at chemical potentials midway between those of the film's equilibria with its two neighbouring solids. In rev-vdW-DF2's tests of this slab with Cl, CO and an adatom, a finer k-mesh than the energies' moved an energy of adsorption by up to 0.01 eV (0.6%), a wider cell (where the site was the same) by 0.007 eV (0.3%), and more held layers by 0.02 eV (1.1%), where the percentages are of those energies' mean size. Its low work function can bring the program's warning of density in the vacuum, but 7.5 Å more vacuum moved the energies of HN(CH₃)₂, CH₃ and Br by at most 0.001 eV (0.1% of their binding).", "method": "Plane-wave PAW DFT in our DFT code. rev-vdW-DF2 made the structures and vibrations, from starts that learned potentials proposed, and r²SCAN+rVV10, optB88-vdW and RPBE are single points on those structures. optB88-vdW is close kin to rev-vdW-DF2, so their agreement shows little, and RPBE has no dispersion, so it binds large fragments too weakly. A star marks what is adsorbed. Each fragment is alone in its cell on a clean face, where a film that grows is crowded and rough. Energies are electronic, with no zero-point energy unless they say so. The slab is Sc32Si32, with its lowest 32 atoms held, in a cell of 1.16 nm² by 25 Å, with a dipole correction. Its k-mesh is 2×2 shifted for structures and 3×3 for energies, which are extrapolated from a Gaussian smearing of 0.2 eV. Each energy had a search for lower electronic states. rev-vdW-DF2's also tested for a magnet, and the other methods have spin only where it found one. Wavenumbers are with the slab held still, so by the reduced mass the stretch of a bond to one of its atoms is too low, by up to about half where that atom is much the lighter. Reactants and products are each at their lowest found, and apart, from runs that aren't among those timed here. For a metal complex that any cycle doses, a whole silane, H2, O2, O3 and N2O, that is only among the forms in which it lands from the gas. Atoms count as bonded within 1.22 times the sum of their covalent radii plus 0.1 Å, and hollows of different stacking aren't told apart.", "search": "The learned potential PET-MAD began 36 scans and 80 guesses with the bonds half made, and refined the lowest. DFT tried 1 of the lowest paths, and a lower one may exist. Moves between sites and conformers are taken to be faster than the step. One calculator jumped between all these structures, which is the likely cause of any warning on its trajectory's energy.", "known_errors": ["Against 15 barriers of small molecules on Ru, Rh, Ir and NiAl, derived from measurements (three are those of functionals that match molecular beams, one of them RPBE), the mean absolute error was 0.41 eV (46% of the mean size) in rev-vdW-DF2, 0.50 (55%) in r²SCAN+rVV10, 0.35 (39%) in optB88-vdW and 0.16 (18%) in RPBE. On average rev-vdW-DF2 put the 7 from the gas 0.56 eV (77%) too low, the 5 splittings on the surface 0.29 eV (31%) too low and the 3 recombinations 0.28 eV (22%) too high. In rev-vdW-DF2, 29 differences between them of over 0.2 eV (0.87 on average) were 58% off, and 86% had the right sign. So rev-vdW-DF2 missed our pass mark (0.2 eV and 25%, with differences under 50% off and 85% right in sign). RPBE met it. Trends between faces are barely tested. No measured case had a halogen, a precursor or a large ligand, or was on Mo or a silicide.", "In all 26 whole reactions that were checked against tabulated enthalpies (of metal halides, carbonyls and RuO₄), all four methods put the way from the gaseous precursor to the film too far uphill, by a mean 1.6 to 1.9 eV a molecule (47% to 57% of the mean size). Their spread doesn't show this error, and how it's shared among the steps is unknown.", "A random 162 steps were searched again on PET-MAD alone, about three times as hard and from another seed. In rev-vdW-DF2 its top was over 0.1 eV lower (about 14% of a typical barrier) in 24, and that much higher in 11. Only 10 of the lower ones were converged saddles that lead to the products, and those were at most 0.5 eV lower.", "As a test of the program alone, VASP made r²SCAN+rVV10 single points on the same structures for 1099 steps of smaller fragments without spin. Its barriers differed from our DFT code's by a mean 0.004 eV (0.6% of their mean size), and by at most 0.03."], "outcome": "On the lowest proposed path DFT found no saddle, and its products relaxed straight back to the reactants. The path may rise further, so the barrier is a lower bound for it. The top is no stationary point: DFT relaxed it with its reacting coordinates held where PET-MAD's path was highest, and with springs on any other bond within the adsorbate that was about to part.", "top_above_the_reactants_eV": {"r²SCAN+rVV10": 1.8, "optB88-vdW": 1.73, "RPBE": 1.82}, "reaction_energy_eV": {"rev-vdW-DF2": 1.47, "r²SCAN+rVV10": 1.52, "optB88-vdW": 1.48, "RPBE": 1.44, "range": "0.08 eV, 5% of their mean size (0.05 eV without RPBE)", "signs": "agree"}, "rates": {"about": "By transition-state theory, at kT/h over the highest in free energy of the top and the two sides, with no tunnelling, diffusion or count of equivalent paths. Where two fragments meet, a constant is per site, and is to be multiplied by both coverages. The adsorbate's atoms vibrate harmonically on a rigid slab, with imaginary modes and those under 50 cm⁻¹ raised to that, which understates the entropy of what is loosely bound.", "°C": [200, 300, 400], "forward": {"rev-vdW-DF2_zero_point_change_to_the_top_eV": 0.0, "rev-vdW-DF2_prefactor_over_the_top_at_300_°C_per_s": "2.2e+12", "log10_rate_constant_per_s": {"rev-vdW-DF2": [-5.8, -2.6, -0.4], "r²SCAN+rVV10": [-6.8, -3.5, -1.1], "optB88-vdW": [-6.1, -2.9, -0.6], "RPBE": [-7.0, -3.6, -1.3], "range": [1.2, 1.0, 0.9], "range_without_RPBE": [1.0, 0.9, 0.7]}}, "backward": {"rev-vdW-DF2_zero_point_change_to_the_top_eV": 0.0, "rev-vdW-DF2_prefactor_over_the_top_at_300_°C_per_s": "8.0e+11", "log10_rate_constant_per_s": {"rev-vdW-DF2": [9.4, 9.8, 10.1], "r²SCAN+rVV10": [8.8, 9.4, 9.7], "optB88-vdW": [9.2, 9.6, 10.0], "RPBE": [7.7, 8.5, 9.0], "range": [1.7, 1.3, 1.1], "range_without_RPBE": [0.6, 0.4, 0.4]}}}, "in_rev-vdW-DF2": {"apart": {"ScI3*": "Sc to 4 Sc and 1 Si; I to 1 Sc (×2); I to 2 Sc", "Si*": "Si to 4 Sc and 1 Si", "ScI2*": "Sc to 4 Sc and 1 Si; I to 1 Sc (×2)", "SiI*": "Si to 2 Sc and 1 Si; I to 2 Sc"}, "along_the_path": {"before": {"eV_against_the_top_on_the_structures_mesh": -1.18, "parting_Sc1–I4_Å": 2.71, "forming_I4–Si5_Å": 3.52, "bonded": "Sc to 4 Sc and 1 Si; I to 2 Sc; I to 1 Sc (×2); Si to 4 Sc and 1 Si"}, "top": {"eV_against_the_top_on_the_structures_mesh": 0.0, "parting_Sc1–I4_Å": 4.86, "forming_I4–Si5_Å": 2.49, "bonded": "Sc to 3 Sc and 1 Si; I to 1 Sc (×2); I to 2 Sc; Si to 2 Sc and 1 Si"}}, "at_the_top": {"bonds_to_the_slab_Å": {"Sc1–Si(s)": [2.62], "Sc1–Sc(s)": [3.14, 3.42, 3.46], "I2–Sc(s)": [2.95], "I3–Sc(s)": [2.95], "I4–Sc(s)": [3.06, 3.2], "Si5–Si(s)": [2.33], "Si5–Sc(s)": [2.76, 2.77]}, "own_bonds_Å": {"Sc1–I2": 2.82, "Sc1–I3": 2.83, "I4–Si5": 2.49}, "bader_charge_e": -1.15, "bader_charges_e": {"Sc1": 1.15, "I2": -0.7, "I3": -0.7, "I4": -0.61, "Si5": -0.28}, "work_function_eV": {"clean": 2.93, "with_it": 3.76}, "d_band_centre_of_the_bonded_atoms_when_clean_eV": 1.38, "moment_of_the_cell_μB": 1.28, "largest_move_of_a_slab_atom_Å": 0.27, "wavenumbers_cm-1": "8 20 26 37 53 62 77 79 85 108 151 217 243 250 364", "structure_Å": "Sc1 0.00 0.00 2.19; I2 2.64 0.47 3.06; I3 -2.67 0.32 3.06; I4 0.89 4.76 2.67; Si5 -0.85 6.16 1.58; Si(s) -0.04 0.44 -0.39; Sc(s) -2.74 0.39 0.11; Sc(s) 2.68 0.42 0.12; Sc(s) -0.68 8.46 0.07; Sc(s) 2.16 5.80 0.10; Sc(s) -0.26 3.18 0.13; Si(s) -0.46 5.78 -0.68; Sc(s) -3.14 5.76 0.08"}}, "run_times": ["a search for a fragment's poses with the learned potential PET-MAD (68 atoms): 453 s on 16 vCPUs (AMD EPYC).", "a search for a step's saddles with the learned potential PET-MAD (69 atoms): 660 s on 16 vCPUs (Intel Xeon).", "rev-vdW-DF2 search for a saddle and its ends in our DFT code, with the learned potential PET-MAD choosing the steps (69 atoms): 1,052 s on 16 vCPUs (Intel Xeon).", "rev-vdW-DF2 relaxation of a slab in our DFT code (64 atoms): 66 s on 16 vCPUs (Intel Xeon).", "rev-vdW-DF2 single point on a slab in our DFT code, with a search for lower electronic states, 3 runs (64 to 69 atoms): 26 to 515 s each on 16 vCPUs (AMD EPYC, Intel Xeon).", "r²SCAN+rVV10 single point on a slab in our DFT code, with a search for lower electronic states, 2 runs (64 to 69 atoms): 99 to 563 s each on 16 vCPUs (AMD EPYC, Intel Xeon).", "optB88-vdW single point on a slab in our DFT code, with a search for lower electronic states, 2 runs (64 to 69 atoms): 34 to 580 s each on 16 vCPUs (AMD EPYC, Intel Xeon).", "RPBE single point on a slab in our DFT code, with a search for lower electronic states, 2 runs (64 to 69 atoms): 48 to 199 s each on 16 vCPUs (AMD EPYC, Intel Xeon).", "rev-vdW-DF2 force constants of an adsorbate by finite differences in our DFT code (69 atoms): 1,134 s on 16 vCPUs (Intel Xeon)."]}